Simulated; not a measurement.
{"film": "amorphous Ga–Sn–Zn oxide (Ga:Sn:Zn = 1:2:4)", "defect": "an oxygen vacancy", "series": "Oxygen vacancies in amorphous Ga–Sn–Zn oxide (Ga:Sn:Zn = 1:2:4), from site to site", "method": "Plane-wave PAW DFT in our DFT code, at the one k-point (¼, ¼, ¼) and at the film's own fixed lattice. r²SCAN found the structures, with the middle of a smooth cutoff at 330 eV in the searches and then at 540 eV. HSE06, DD-PBE0 and HISS are single points at those structures, at 510 eV. DD-PBE0 has 1/ε∞ = 0.275 of exact exchange, by the film's calculated ε∞, and HISS is a double range-separated hybrid. An even number of electrons was relaxed without spin, and then tested for a lower magnetic state in r²SCAN, but in the hybrids only at saddles with a narrow gap. \"HSE06, relaxed\" is no single point, but has each structure converged again in HSE06. At each charge DFT relaxed starting structures about the site, and for a full shell that stayed there a learned potential proposed more. The lowest form at the site was taken, which needn't be the lowest in the cell. Where hops were searched, it then settled, step by step, into any lower minimum that it reaches with its electrons kept, either over less than 0.2 eV or, if that minimum is no hop away, by a way no higher than its lowest hop. Values are for the settled form unless they say otherwise. A vacancy lies at that O site of the perfect film which is left over when all O are matched to those by the least movement, so it can move while trapped electrons stay on some of the same metals. An ionised one often settles at another site, and its main level then includes that move. Annealing, which wasn't done, would let an ionised one find lower sites and the glass close up further about it, and so raise its levels. Where no other start held two electrons, some moved metals or an O by 1 to 3 Å to make room for them, and how fast such a form arises is unknown. A formation energy has the Fermi level at the conduction edge, counts O from ½O₂ and H from ½H₂ at rest, and has Kumagai and Oba's correction for a charge's images. A level (q/q′) is the Fermi level at which those charges tie. Levels are counted from the same method's conduction edge in the perfect cell, with its atoms at rest, so a negative one is in the gap and a positive one in the band. That edge is at Γ, from a 2×2×2 mesh. Electrons that spread over more than a quarter of the atoms are the band's, and give no value. Atoms' shares and charges, lengths and harmonic wavenumbers are r²SCAN's. A free energy adds the ideal gas and three modes for each atom that comes or goes, and no other change in the film's vibrations or edges. To see whether the glass itself had relaxed, each full shell's form was undone, with any missing O put back in the best of up to 25 holes. A form one hop away wasn't, and may include such a gain. It's the end of one of the lowest few hops, and others may end lower. A metal counts as bonded to O and to H within 2.35 and 2.2 Å for Ga, 2.6 and 2.35 Å for Sn and 2.5 and 2.25 Å for Zn. A bond to O is broken or made if it passes that by 0.15 Å on both sides. Coordinates are in Å from the O, the vacant site, the H or the middle of two H.", "film's_making": "The film is modelled by 6 cubic and periodic cells of 165 atoms, with no surface and no hydrogen of their own. They're fully oxidised (Ga at +3, Sn at +4, Zn at +2), so no cation dopes them, and they have no carriers. A learned potential cooled each from a melt, at 30 K/ps from 1,900 to 700 K, at no pressure. Its cations began mixed at random, and cells so small can't show whether they would separate. r²SCAN relaxed the cells to zero pressure, though a cube keeps a shear stress, mostly of 1 to 2 GPa, and aged them: it put a vacancy (neutral, and +2) or a proton at each O, or a hydride beside each metal atom, relaxed, undid that and relaxed again, and kept forms that were over 0.04 eV lower with no O–O or metal–metal bond. A wider search can still find lower ones. A sputtered or ALD film isn't made so, and its structure may differ.", "known_errors": "A random sample of defects was repeated, across some tens of amorphous oxides of In or Sn with various other cations. At the same structures, 34 r²SCAN levels differed in VASP by 0.03 eV, and 70 formation energies by 0.05 (root mean squares; 2 and 4% of the gap). From each method's conduction edge, 136 levels lay on average 0.53 eV higher in r²SCAN than in the RPA with G₀W₀'s edge, and 0.38 higher in HSE06 (20 and 14% of G₀W₀'s gap). DD-PBE0's and HISS's differed from the RPA's by 2 and 4% of it (root mean squares), though their gaps are 19 and 23% wider. None of those was a one-electron level, or that of a hydroxyl's own search. The following tests are of the same methods in amorphous In–Ga–Zn oxides, and not in this film. At 34 sites r²SCAN's search was repeated with twice the effort and another seed. Of their 60 forms, 49 kept their energy within 0.05 eV. Seven came out lower, by up to 0.4 eV (about 30% of r²SCAN's gap), and four higher, by up to 0.75. Forms in five compositions were relaxed again in cells eight times as large, in r²SCAN at the lower cutoff and with no new search. Some bare vacancies then gave their electrons to the band, and fell by 0.4 to 1.5 eV (30% of r²SCAN's gap or more), so the small cell can hold forms that a film wouldn't. They were all three neutral ones whose filled level lay within 0.3 eV of the conduction edge, three of 13 from there to 0.7, and seven of nine at +1 within 0.6, but none of 13 deeper forms. With electrons kept at the defect, 39 levels moved by 0.05 eV (root mean square; 4% of that gap), and 81 formation energies by 0.06, but 20 others, in which more than five atoms move over 0.5 Å, by 0.18 (15%). Where the ionised vacancy barely stays at its site, how far it settles depends on the search. ", "lab_check": "Nothing that this method gives for defects in this film has been checked against measurements. Against six measured amorphous oxides with Sn or Mg, HSE06's gaps were on average 31% too narrow, and HISS's and DD-PBE0's 12 and 15% off (root mean squares). What follows is of the same method in oxides of In, Ga and Zn alone. We found no measured thermodynamic level or formation energy of this defect in an amorphous film, so those and their trends with composition are unchecked. In crystalline ZnO, each method makes the vacancy deep, with no stable +1 charge, as is observed. Its filled level's depth there was 32% (1.0 eV) less than its absorption peak's energy in HSE06, which misses our bar of 0.8 eV, and 9 to 11% less in DD-PBE0 and HISS. With no bar set, 53 neutral vacancies' filled levels in amorphous InGaZnO₄ were compared with the mean optical depths of states in two sorts of transistor, which were put down to vacancies only by comparison with DFT. On average HSE06's were 17 and 31% too shallow, DD-PBE0's 36 and 13% too deep, and HISS's within 15%. HSE06's gap of amorphous InGaZnO₄ is 21% under measured ones, and DD-PBE0's and HISS's are 8 to 9% over.", "cell": {"atoms": "Ga10 Sn20 Zn40 O95", "side_Å": 12.75, "film's_density_g/cm³": 5.86}, "site": "cell 5, site 118 (GaSnZn), an O that was chosen at random, apart from its cell's others", "that_O_in_the_perfect_film": {"its_metals_(and_how_many_O_each_has)": "Ga at 1.85 Å (4 O), Zn at 1.96 Å (3 O), Sn at 2.06 Å (5 O)", "Bader_charge_e": -1.29, "electron's_potential_energy_over_the_mean_at_O_eV": -0.54, "atoms_within_3.5_Å_xyz": "O 0.00 0.00 0.00; Ga -1.08 -0.50 -1.41; Zn 1.72 -0.95 -0.01; Sn 0.44 1.94 0.53; O 1.94 1.01 1.53; O 0.33 2.52 -1.39; O 1.74 -1.68 -1.78; O -0.46 0.27 -2.96; O -1.29 -2.41 -1.50; O -1.87 -2.22 1.20; O -1.11 2.49 1.65; O -2.96 -0.45 -1.13"}, "cell's_gap_eV": {"r²SCAN": 1.18, "HSE06": 2.33, "DD-PBE0": 3.27, "HISS": 3.22, "HSE06, relaxed": 2.39}, "calculated_static_permittivity_in_the_correction": 13.1, "charges": [{"charge": "+2", "starting_structures": "27, of which 4 went to another place or bonding", "film's_change": {"furthest_move": "Ga by 1.73 Å", "move_over_0.5_Å": "2 Ga, 2 Zn, 2 O and 1 Sn", "bonds_broken": "2 Ga–O, 1 Sn–O and 1 Zn–O", "bonds_made": "3 Ga–O, 1 Sn–O and 1 Zn–O"}, "atoms_within_3.5_Å_xyz": "Sn 0.52 2.16 0.57; O 1.79 0.80 1.29; Zn 2.60 -0.57 -0.05; Ga -0.01 -1.49 -2.39; O 0.33 2.52 -1.35; O 1.76 -1.55 -1.67; O -1.32 -2.40 -1.46; O -0.19 0.19 -3.11; O -1.86 -2.22 1.18; O -1.10 2.52 1.60", "formation_energy_eV": {"r²SCAN": 4.48, "HSE06": 4.87, "DD-PBE0": 5.72, "HISS": 5.96, "HSE06, relaxed": 4.93}, "of_which_the_images'_correction_in_r²SCAN_eV": 0.35, "a_lower_form_one_hop_away": {"hop": "the vacancy moves", "barrier_in_r²SCAN_eV": 0.91, "formation_energy_eV": {"r²SCAN": 3.36, "HSE06": 3.53, "DD-PBE0": 4.37, "HISS": 4.53, "HSE06, relaxed": 3.64}}}, {"charge": "+1", "starting_structures": "3", "trapped_electrons": {"of_the_highest_filled_level": "Sn with 4 O has 33% (and gains 0.57 e)"}, "film's_change": {"furthest_move": "Ga by 1.73 Å", "move_over_0.5_Å": "2 Ga, 3 Zn, 3 O and 1 Sn", "bonds_broken": "2 Ga–O, 1 Sn–O and 2 Zn–O", "bonds_made": "3 Ga–O, 1 Sn–O and 1 Zn–O"}, "trapped_electrons'_Kohn–Sham_level_eV": {"r²SCAN": -0.75, "HSE06": -1.37, "DD-PBE0": -2.24, "HISS": -1.95, "HSE06, relaxed": -1.41}, "formation_energy_eV": {"r²SCAN": 4.28, "HSE06": 4.49, "DD-PBE0": 4.93, "HISS": 5.2, "HSE06, relaxed": 4.54}, "of_which_the_images'_correction_in_r²SCAN_eV": 0.07}, {"charge": "0", "starting_structures": "26", "trapped_electrons": {"in_a_bond_or_lone_pair_whose_level_is_mixed_with_r²SCAN's_highest_valence_state,_or_lies_under_it": "Sn with 4 O (and gains 0.66 e), Ga with 3 O (and gains 0.55 e)", "closest_of_those_metals": "Sn–Ga at 2.83 Å, against 3.47 in the perfect film"}, "film's_change": {"furthest_move": "Zn by 0.79 Å", "move_over_0.5_Å": "1 Zn and 1 Ga", "bonds_broken": "1 Ga–O", "bonds_made": "1 Ga–O and 1 Zn–O"}, "atoms_within_3.5_Å_xyz": "Ga -1.06 -0.19 -1.25; Sn 0.18 1.80 0.33; O 1.83 0.88 1.35; Zn 2.42 -0.58 0.03; O 1.72 -1.30 -1.61; O -1.11 -2.16 -1.44; O -1.75 -2.05 1.21; O -0.48 0.32 -2.95; O 0.39 2.60 -1.57; O -2.98 -0.41 -1.11; O -1.20 2.51 1.65", "trapped_electrons'_Kohn–Sham_level_eV": {"HSE06": -2.1, "DD-PBE0": -2.98, "HISS": -2.76, "HSE06, relaxed": -2.15}, "formation_energy_eV": {"r²SCAN": 3.7, "HSE06": 3.58, "DD-PBE0": 3.65, "HISS": 4.08, "HSE06, relaxed": 3.59}, "a_lower_form_one_hop_away": {"hop": "the vacancy moves", "barrier_in_r²SCAN_eV": 1.44, "formation_energy_eV": {"r²SCAN": 3.38, "HSE06": 3.22, "DD-PBE0": 3.25, "HISS": 3.54, "HSE06, relaxed": 3.21}}}], "level_(+2/0)_from_the_conduction_edge_eV": {"r²SCAN": -0.39, "HSE06": -0.65, "DD-PBE0": -1.04, "HISS": -0.94, "HSE06, relaxed": -0.67}, "that_level_with_the_lower_forms_one_hop_away_eV": {"r²SCAN": 0.01, "HSE06": -0.16, "DD-PBE0": -0.56, "HISS": -0.49, "HSE06, relaxed": -0.21}, "stable_charge_at_the_conduction_edge,_before_any_hop": {"r²SCAN": "0", "HSE06": "0", "DD-PBE0": "0", "HISS": "0", "HSE06, relaxed": "0"}, "those_methods_agree_on_it": true, "levels_with_every_charge_at_the_chosen_site_eV": {"(+2/+1)": {"r²SCAN": -0.2, "HSE06": -0.38, "DD-PBE0": -0.79, "HISS": -0.76, "HSE06, relaxed": -0.4}, "(+1/0)": {"r²SCAN": -0.57, "HSE06": -0.91, "DD-PBE0": -1.29, "HISS": -1.12, "HSE06, relaxed": -0.95}}, "correlation_energy_U_there,_the_second_electron's_level_less_the_first's_eV": {"r²SCAN": -0.37, "HSE06": -0.53, "DD-PBE0": -0.5, "HISS": -0.36, "HSE06, relaxed": -0.55}, "notes": ["At charge +2, the film doesn't go back once the defect is undone, but in r²SCAN stays 0.56 eV over where it began.", "In r²SCAN, the other charge is the stable one after that hop."], "note_on_the_runs": "A run of rough relaxations has up to four, with the time of all and the steps of the longest.", "run_times": ["rough r²SCAN relaxations of a search, in our DFT code, 27 runs (164 to 165 atoms): 78 to 2,584 s each on 4 vCPUs (AMD EPYC, Intel Xeon).", "relaxations with a learned potential, and not DFT, 2 runs (164 atoms): 5 to 7 s each on one shared H100.", "r²SCAN relaxation and single point, in our DFT code, 5 runs (164 to 165 atoms): 193 to 525 s each on 8 vCPUs (AMD EPYC, Intel Xeon).", "single points in HSE06, DD-PBE0, HISS, with the search for lower states, in our DFT code, 4 runs (164 to 165 atoms): 863 to 4,495 s each on 16 vCPUs (AMD EPYC, Intel Xeon).", "HSE06 relaxation and single point, in our DFT code, 4 runs (164 to 165 atoms): 418 to 2,409 s each on 16 vCPUs (AMD EPYC, Intel Xeon).", "the molecule O₂ in each method, in our DFT code (2 atoms): 256 s on 8 vCPUs (AMD EPYC).", "r²SCAN force constants by finite differences, in our DFT code (165 atoms): 418 s on 8 vCPUs (Intel Xeon).", "single points in r²SCAN, HSE06, DD-PBE0, HISS, with the search for lower states, in our DFT code (165 atoms): 2,786 s on 32 vCPUs (AMD EPYC).", "single points in HSE06, with the search for lower states, in our DFT code (165 atoms): 45 s on one H100."]}